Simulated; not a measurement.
{"formula": "AlP0.754As0.246", "space_group": "F-43m", "property": "random alloy", "of": {"alloy": "AlP1-xAsx", "x": 0.246}, "method": {"name": "r²SCAN on a special quasirandom cell of 130 atoms, at 0 K and without the entropy of mixing; the gap is HSE06's without spin–orbit coupling, self-consistent on one k-point, plus what a dense mesh adds in the end members, and with degenerate band edges averaged", "program": "The DFT code, and icet 4.0 for the arrangement", "known_error": "In our tests on 14 alloys of tetrahedral semiconductors, the gap (with spin–orbit coupling, where that was calculated) was on average 0.2 eV narrower than the measured one (mostly at low temperature); outside the nitrides the bowing was on average 0.1 eV off, and usually too small; and six alloys' interaction parameters lay on average 0.03 eV from those fitted to phase diagrams, usually above."}, "notes": ["The distances are means over each shared site's 4 nearest atoms.", "Our list of phases has no other structure of this formula, so none was compared."], "structure": {"cell": {"a": 5.526}, "sites": [["Al", "4a", 0, 0, 0], [{"P": 0.754, "As": 0.246}, "4c", 0.25, 0.25, 0.25]], "relaxed_in": "r²SCAN", "starting_structure": "one between the relaxed AlP and AlAs, both begun in the structure of AlP, which is a measured one from the Crystallography Open Database"}, "values": {"band_gap_eV": 2.2, "band_gap_with_spin_orbit_eV": 2.16, "gap_type": "indirect", "valence_top_at": "Γ", "conduction_bottom_at": "X", "bowing_at_this_x_eV": 0.22, "end_members_gaps_in_this_structure_eV": {"AlP": 2.29, "AlAs": 2.09}, "mixing_energy_meV_per_atom": 3.7, "interaction_parameter_eV_per_shared_site": 0.04, "formation_energy_eV_per_atom": -0.712, "density_g_per_cm3": 2.71, "volume_Å3_per_atom": 21.09, "volume_above_vegards_law_percent": -0.1, "mean_nearest_neighbour_distances_Å": {"Al–P": 2.38, "Al–As": 2.44}}, "ground_state": {"method": "r²SCAN", "program": "dft", "energy_above_hull_meV_per_atom": 4}, "notes_on_the_results": {"notes": ["The gap with spin–orbit coupling is HSE06's, less the 0.04 eV that the coupling takes from r²SCAN's gap in this cell.", "The structure is the supercell's average, in AlP's symmetry, and the atoms lie up to 0.09 Å from its sites. A learned potential took the relaxation's first steps, and DFT finished it.", "The formation energy is relative to fcc Al, black P (measured enthalpies start from red P or else from white P, which lies higher) and black As (not its usual form)."]}, "run_times": {"this_property": ["The learned potential PET-MAD, first guess at the structure, which DFT may not use, 2 runs (2 atoms): 10 to 13 s each on 4 vCPUs.", "r²SCAN single point, 6 runs (2 atoms): from 2 s (1,024 k-points) to 8 s (520 k-points) on 4 vCPUs, summing to 26 s.", "r²SCAN relaxation, 2 runs (2 atoms, 6×6×6 k-mesh): 3 s (3 steps) and 4 s (4 steps) on 4 vCPUs (Intel Xeon).", "r²SCAN relaxation (130 atoms, 2×2×2 k-mesh, 4 steps): 12 min on 16 vCPUs (Intel Xeon).", "r²SCAN single point with band energies, 10 runs (2 atoms): from 1 s (6×6×6 k-mesh, bands at 27 k-points) to 4 s (65 k-points, bands at 3 k-points) on 4 vCPUs, summing to 26 s.", "r²SCAN single point with band energies (130 atoms, 1 k-point, bands at 4 k-points): 3.0 min on 16 vCPUs (Intel Xeon).", "The learned potential PET-MAD, relaxations of the shaken end members, with the choice of their supercell (130 atoms): 56 s on 4 vCPUs (Intel Xeon).", "HSE06 single point with band energies, 4 runs (2 atoms, bands at 3 k-points): from 4 s (6×6×6 k-mesh) to 86 s (65 k-points) on 16 vCPUs, summing to 2.0 min.", "icet and the learned potential PET-MAD, search for a special quasirandom structure, and its relaxation to start DFT from (130 atoms): 32 s on 4 vCPUs (Intel Xeon).", "r²SCAN+SOC single point with band energies, 2 runs (2 atoms, 65 k-points, bands at 3 k-points): 8 to 10 s each on 4 vCPUs (AMD EPYC).", "r²SCAN+SOC single point with band energies (130 atoms, 1 k-point, bands at 2 k-points): 92 min on 16 vCPUs (Intel Xeon).", "HSE06 single point with unfolded bands (130 atoms, 1 k-point, bands at 2 k-points): 29 min on 16 vCPUs (AMD EPYC).", "Together these used 37 vCPU-hours.", "Its runs, timed or not, include those on its pure end members."]}}